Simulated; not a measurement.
{"formula": "Li2MgGeCl6", "space_group": "R3", "property": "effective masses", "method": {"name": "r²SCAN without spin–orbit coupling or phonons, as the bare bands' conductivity masses, averaged over each edge's carriers at 300 K", "program": "The DFT code and BoltzTraP2 26.3.1", "known_error": "We have no test on bands as narrow as its holes', whose masses depend strongly on the functional, and whose real carriers often hop as small polarons, while in our tests the electrons' masses of 12 semiconductors were 8% off HSE06's."}, "notes": ["A carrier's mass is the harmonic mean over directions.", "The distance to the next band is the least at one k-point, among the states within 0.1 eV of the edge.", "Coordinates of k are in the reciprocal axes of the conventional cell.", "The remaining notes are on the crystal's structure and ground state.", "The gap of a halide in r²SCAN is typically 25 to 35% too narrow, by our tests."], "caution": "Some of these results are doubtful; see the notes after them.", "values": {"electron_mass_mₑ": 1.7, "electron_masses_by_direction_mₑ": {"in the ab plane": 2.0, "along c": 1.3}, "electron_density_of_states_mass_mₑ": 4.5, "effective_density_of_conduction_states_at_300_K_per_cm3": 2.4e+20, "conduction_bottom_at": "zone-boundary point k = (0, 0, 1.5)", "distance_to_the_next_conduction_band_eV": 0.22, "hole_mass_mₑ": 6.6, "hole_masses_by_direction_mₑ": {"in the ab plane": 5.3, "along c": 12}, "hole_density_of_states_mass_mₑ": 16, "effective_density_of_valence_states_at_300_K_per_cm3": 1.6e+21, "valence_top_at": "near k = (0, 0.25, 1.2)", "distance_to_the_next_valence_band_eV": 0.99}, "structure": {"cell": {"a": 6.422, "c": 17.729}, "sites": [["Li", "3a", 0, 0, 0], ["Li", "3a", 0, 0, 0.4932], ["Mg", "3a", 0, 0, 0.6889], ["Ge", "3a", 0, 0, 0.1926], ["Cl", "9b", 0.0128, 0.7001, 0.5976], ["Cl", "9b", 0.0117, 0.3401, 0.7596]], "relaxed_in": "r²SCAN", "starting_structure": "a calculated one from the Alexandria database"}, "ground_state": {"method": "r²SCAN", "program": "dft", "energy_above_hull_meV_per_atom": 53, "magnetic_order": "none"}, "notes_on_the_results": {"notes": ["HSE06 puts the conduction bottom at zone-boundary point k = (0.5, 0, 0.5), so the electrons' masses may differ from these."]}, "run_times": {"this_property": ["r²SCAN single point with band energies, 2 runs (10 atoms, 4×4×4 k-mesh): 10 s (bands at 1 k-point) and 26 s (bands at 56 k-points) on 4 vCPUs (Intel Xeon).", "r²SCAN single point with band energies, 4 runs (10 atoms, 4×4×4 k-mesh): from 13 s (bands at 320 k-points) to 22 s (bands at 305 k-points) on 16 vCPUs (Intel Xeon), summing to 66 s.", "BoltzTraP2, band interpolation and Boltzmann transport (10 atoms, 4 bands, 577 irreducible k-points): 6 s on 4 vCPUs (Intel Xeon).", "Together these used 20 vCPU-minutes."]}}